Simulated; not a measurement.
{"formula": "Na2CuNiF7", "space_group": "Imma", "property": "a calculation that gave no result", "of": {"calculation": "magnetocrystalline anisotropy", "settings": {"functional": "r2SCAN", "self-consistent": false}}, "method": {"name": "magnetocrystalline anisotropy, for the crystal as relaxed in r²SCAN+U (U = 3 eV on Cu and 2.4 eV on Ni)", "program": "dft"}, "notes": ["The remaining notes are on the crystal's structure and ground state.", "In our tests on five chlorides and bromides, the gap in r²SCAN with a U was up to 1.5 eV too narrow. We have tested no fluoride, whose gap may be several eV too narrow.", "r²SCAN+U can choose the wrong magnetic order, or give one to a crystal that really has none.", "Where Cu is beyond divalent, the gap and the moments can be false: r²SCAN with a U gave both to LaCuO₃, whose films are paramagnetic metals (Wang et al., arXiv:2504.07369, 2025)."], "structure": {"cell": {"a": 7.105, "b": 10.138, "c": 7.346}, "sites": [["Na", "4a", 0, 0, 0], ["Na", "4c", 0.25, 0.25, 0.25], ["Cu", "4b", 0, 0, 0.5], ["Ni", "4d", 0.25, 0.25, 0.75], ["F", "4e", 0, 0.25, 0.8605], ["F", "8h", 0, 0.0909, 0.2723], ["F", "16j", 0.1975, 0.1155, 0.5654]], "relaxed_in": "r²SCAN+U (U = 3 eV on Cu and 2.4 eV on Ni)", "starting_structure": "a guess, made by putting other elements into another crystal's structure, and relaxing or resizing it with learned potentials"}, "ground_state": {"method": "r²SCAN+U", "program": "dft", "energy_above_hull_meV_per_atom": 0, "magnetic_order": "ferrimagnetic"}, "notes_on_the_results": {"notes": ["The anisotropy is not settled, since the spins' response to spin–orbit coupling comes out unstable. An unstable response may be the method's fault, or the calculated collinear order may be no minimum."]}, "run_times": {"this_calculation": ["r²SCAN single point with force-theorem magnetic anisotropy, stopped by an error, 3 runs (22 atoms, 4×4×4 k-mesh, spin-polarised): 22 to 44 s each on 16 vCPUs, summing to 1.8 min."]}}